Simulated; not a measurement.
{"formula": "AgGa4Sn", "space_group": "C2/m", "property": "orbital make-up of the electronic states", "method": {"name": "r²SCAN, with Löwdin's projections of the states", "program": "our DFT code", "known_error": "In our tests on 61 crystals, our DFT code and VASP agreed within 0.05 eV on a centre and 1 point on a share nine times in ten, but another choice of orbitals often changes a share by 10 to 60% of itself, and typically moves a centre by 0.1 eV, or by 0.3 for an early metal's d and 0.7 for a metal's p."}, "notes": ["Our DFT code projects the states on free atoms' orbitals, made orthogonal by Löwdin's method, and our own script averages over energy, so counts and shares are approximate.", "A shell's centre is the mean energy of the middle 80% of its filled states, over all its element's atoms, and its marks are the means around their 10% and 90% points. Its count includes its share of the bonds, so a formally empty shell has one too.", "Energies are from the Fermi level, and states are counted down to −12 eV, or −17 for Ga 4s, Ga 4p, Sn 5s and Sn 5p. A shell may have gaps between its marks, so its centre is a mean and needn't be a level. Weight in a distant band can pull a mark far out, and the centre too.", "Densities of states are of both spins, and are converged to about 5%, except beside narrow peaks and in dips. Those at the Fermi level are averaged over about 0.1 eV, so beside a steep edge they take in its tail.", "The rest of the states lies in shells that aren't named, such as most elements' outer s, or in no orbital, as between the atoms. Most metals' empty p shells aren't projected on, so their neighbours' counts and shares take in part of that weight.", "These states are calculated without spin–orbit coupling, which would split Sn 5p.", "The remaining notes are on the crystal's structure and ground state.", "r²SCAN puts grey tin, the reference for Sn, about 0.1 eV per atom too far below white tin, the metal (against the real difference in Mehl et al., arXiv:2010.07168). So a metal's formation energy can be about 0.1 eV too high for each Sn atom, as our fit to measured intermetallics also finds, with a wide scatter. That changes its energy above the hull only where elemental Sn is a competing phase."], "values": {"filled_shells": {"Ag 4d": {"electrons_per_atom": 9.7, "centre_eV": -5.6, "lower_mark_eV": -6.6, "upper_mark_eV": -4.5}, "Ga 4s": {"electrons_per_atom": 1.3, "centre_eV": -5.66, "lower_mark_eV": -9.3, "upper_mark_eV": -1.4}, "Ga 4p": {"electrons_per_atom": 1.9, "centre_eV": -3.59, "lower_mark_eV": -8.5, "upper_mark_eV": -0.5}, "Sn 5s": {"electrons_per_atom": 1.3, "centre_eV": -7.35, "lower_mark_eV": -10.5, "upper_mark_eV": -2.6}, "Sn 5p": {"electrons_per_atom": 2.5, "centre_eV": -3.58, "lower_mark_eV": -8.1, "upper_mark_eV": -0.8}}, "states_at_the_fermi_level_per_eV_per_atom": 0.35, "mean_states_per_eV_per_atom_in_ranges_from_the_fermi_level": {"−1.5 to 0 eV": 0.39, "−0.3 to 0 eV": 0.38, "0 to 0.3 eV": 0.35, "0 to 1.5 eV": 0.36}, "shares_at_the_fermi_level_percent": {"Ga 4p": 64, "Ga 4s": 15, "Sn 5p": 12, "Ag 4d": 3, "Sn 5s": 2, "the rest": 4}, "states_at_the_fermi_level_per_eV_per_atom_of_its_element": {"Ag 4d": 0.062, "Ga 4s": 0.081, "Ga 4p": 0.34, "Sn 5s": 0.043, "Sn 5p": 0.25}}, "structure": {"cell": {"a": 6.942, "b": 5.033, "c": 7.128, "beta": 91.67}, "sites": [["Ag", "2a", 0, 0, 0], ["Ga", "4i", 0.123, 0, 0.3486], ["Ga", "4i", 0.3516, 0, 0.8786], ["Sn", "2d", 0, 0.5, 0.5]], "relaxed_in": "r²SCAN", "starting_structure": "a calculated one from the Alexandria database"}, "ground_state": {"method": "r²SCAN", "program": "our DFT code", "energy_above_hull_meV_per_atom": 132, "magnetic_order": "none"}, "notes_on_the_results": {"notes": ["Within 1.5 eV of the Fermi level the density of states, per eV and atom and averaged over about 0.1 eV, is highest (0.42) at the lower end of that range. Within 1.5 eV of the Fermi level it is lowest (0.31) at +1.45 eV."]}, "run_times": {"this_property": ["Our DFT code, r²SCAN single point with density of states (6 atoms, 405 k-points, 2,304-point k-mesh for the density of states): 26 s on 16 vCPUs (Intel Xeon)."]}}